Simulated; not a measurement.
{"formula": "BaPd2Sn5", "space_group": "Immm", "property": "relaxed structure and formation energy", "method": {"name": "r²SCAN", "program": "dft", "known_error": "On alloys and other crystals with few anions or none in our tests, it missed measured formation enthalpies by 0.05 eV per atom and volumes by 1.5% on average. Its competing phases and elements may have used any of our builds. Put on one zero, their energies agreed within 0.13 meV per atom in nine of ten, but about one magnetic run in fifty ended in another state."}, "notes": ["A learned potential took the relaxation's first steps, and DFT finished it. No distortion of lower symmetry was looked for, except any that an order of spins or orbitals brings, so the crystal may be unstable against one.", "The values with spin–orbit coupling rest on a further run, with no atom moved. All the others leave it out.", "The hull is built from a list of measured and predicted phases of these elements, in the same method. Most of those were relaxed by a learned potential and then loosely by DFT, which in a few left the potential's cell as it was.", "In our tests the cohesive energies of 22 transition metals missed by 0.4 eV per atom on average, and a compound carries its elements' errors in proportion.", "The states at the Fermi level are averaged over about 0.1 eV.", "A label such as Sn1 counts that element's sites, in the structure's order.", "The formation energy is relative to bcc Ba, fcc Pd (ferromagnetic in r²SCAN, unlike the real metal; the moments lower that metal by about 10 meV per Pd atom) and grey Sn.", "Our list of phases has no other structure of this formula, so none was compared.", "r²SCAN puts grey tin, the reference for Sn, about 0.1 eV per atom too far below white tin, the metal (against the real difference in Mehl et al., arXiv:2010.07168). So a metal's formation energy can be about 0.1 eV too high for each Sn atom, as our fit to measured intermetallics also finds, with a wide scatter. That changes its energy above the hull only where elemental Sn is a competing phase."], "caution": "Some of these results are doubtful; see the notes after them.", "structure": {"cell": {"a": 4.511, "b": 7.717, "c": 11.967}, "sites": [["Ba", "2a", 0, 0, 0], ["Pd", "4j", 0.5, 0, 0.2789], ["Sn", "2d", 0.5, 0, 0.5], ["Sn", "8l", 0, 0.2032, 0.3446]], "relaxed_in": "r²SCAN", "before_relaxation": {"source": "a calculated one from the Alexandria database", "space_group": "Immm", "cell": {"a": 4.612, "b": 7.838, "c": 11.698}, "sites": [["Ba", "2a", 0, 0, 0], ["Pd", "4j", 0.5, 0, 0.2708], ["Sn", "2d", 0.5, 0, 0.5], ["Sn", "8l", 0, 0.1991, 0.3473]]}}, "values": {"formation_energy_eV_per_atom": -0.43, "energy_above_hull_meV_per_atom": 119, "cohesive_energy_eV_per_atom": 3.75, "band_gap_eV": 0.0, "states_at_fermi_level_per_eV_per_atom": 0.42, "unenhanced_sommerfeld_coefficient_mJ_per_K2_per_mol_of_atoms": 0.99, "density_g_per_cm3": 7.52, "volume_Å3_per_atom": 26.04, "magnetic_order": "none", "formation_energy_with_spin_orbit_eV_per_atom": -0.425, "band_gap_with_spin_orbit_eV": 0.0, "states_at_fermi_level_with_spin_orbit_per_eV_per_atom": 0.43, "dimensions_of_bonding": 3, "is_polar": false, "nearest_neighbours_Å": {"Pd–Sn": 2.65, "Ba–Sn": 3.71}, "neighbours": {"Ba": "10 Sn (8 at 3.71 and 2 at 3.86 Å) and 4 Pd at 4.03 Å [4 more Sn at 4.41 Å]", "Pd": "7 Sn (1 at 2.65, 2 at 2.73 and 4 at 2.86 Å) and 2 Ba at 4.03 Å", "Sn1": "2 Pd at 2.65 Å (180° apart), 8 Sn at 3.32 Å and 2 Ba at 3.86 Å [cuboctahedron]", "Sn2": "3 Pd (1 at 2.73 and 2 at 2.86 Å), 5 Sn (1 at 3.14, 2 at 3.28 and 2 at 3.32 Å) and 2 Ba at 3.71 Å [1 more Ba at 4.41 Å]"}, "lowest_mixture_of_other_formulas": [{"formula": "BaPdSn3", "space_group": "I4mm", "share_of_atoms": 0.625, "formation_energy_eV_per_atom": -0.674, "structure_is_from": "the Materials Project"}, {"formula": "PdSn2", "space_group": "Fm-3m", "share_of_atoms": 0.375, "formation_energy_eV_per_atom": -0.338, "structure_is_by_analogy": true}], "energy_above_that_mixture_meV_per_atom": 119}, "notes_on_the_results": {"notes": ["In a separate calculation of its elastic constants at 0 K, a strain lowered the structure's energy, so it came out mechanically unstable. These values are for it undistorted.", "The PdSn₂ in the mixture lies 7 meV per atom below a measured form, which is in space group I4_1/acd (COD 1536200).", "No lower state came from starting with parallel or opposed spins."]}, "run_times": {"relaxation_and_ground_state": ["The learned potential PET-MAD, first guess at the structure, which DFT may not use (8 atoms): 10 s on 4 vCPUs (AMD EPYC).", "r²SCAN single point, 7 runs (8 atoms): from 15 s (192 k-points, light settings) to 42 s (192 k-points, spin-polarised, light settings) on 4 vCPUs (Intel Xeon), summing to 3.1 min.", "r²SCAN single point, 4 runs (16 atoms, 96 k-points, spin-polarised, light settings): 8 to 21 s each on 16 vCPUs, summing to 49 s.", "r²SCAN relaxation, 2 runs (8 atoms): 10 s (288 k-points, 7 steps) and 12 s (540 k-points, 5 steps) on 16 vCPUs (AMD EPYC).", "r²SCAN single point with band energies (8 atoms, 288 k-points, bands at 193 k-points): 12 s on 16 vCPUs (AMD EPYC).", "r²SCAN single point with density of states (8 atoms, 128 k-points, 1,024-point k-mesh for the density of states): 9 s on 16 vCPUs (AMD EPYC).", "r²SCAN+SOC single point with density of states (8 atoms, 128 k-points, 1,024-point k-mesh for the density of states): 29 s on 16 vCPUs (Intel Xeon).", "Together these used 46 vCPU-minutes."]}}